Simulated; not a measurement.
{"material": "amorphous Ti₈₈Al₁₂ oxide", "nominal_atomic_percent": {"Al": 4.08, "O": 65.99, "Ti": 29.93}, "how_its_cells_were_made": "The learned potential PET-MAD-S 1.6 cooled 6 melts of about 100 atoms (starting temperature 2800 to 3300 K) at 61 to 72 K/ps, with its pressure corrected to DFT's, to 45% of their starting temperature, and then to 300 K in a few ps. VASP, in r²SCAN+rVV10 without spin, then relaxed each glass's atoms and volume at 0 K. Springs kept the hot anions from pairing. So fast a quench leaves more disorder than a real glass has, and the composition may really crystallise or unmix.", "cell": "Number 3 of 6. One cell's values scatter about the glass's.", "atoms_in_the_cell": {"Al": 4, "O": 66, "Ti": 30}, "structure": {"method": "A learned potential's quench, last relaxed in r²SCAN+rVV10 by our DFT code.", "cubic_cell_side_angstrom": 10.357, "positions_angstrom": {"Al": [[8.14, 4.02, 2.73], [3.56, 6.35, 9.77], [8.76, 0.98, 8.15], [4.5, 1.06, 4.64]], "O": [[0.12, 0.51, 3.85], [2.84, 4.81, 4.28], [7.05, 0.82, 7.0], [5.83, 8.23, 2.54], [3.08, 7.44, 4.65], [9.07, 5.71, 6.04], [4.47, 5.91, 3.1], [7.06, 3.43, 6.8], [3.08, 0.21, 3.53], [9.62, 5.84, 9.4], [2.98, 7.97, 2.09], [8.02, 4.28, 0.9], [2.07, 5.39, 9.49], [4.96, 3.38, 8.71], [3.18, 8.18, 7.19], [6.23, 5.96, 6.13], [8.03, 2.33, 9.24], [10.26, 3.83, 7.96], [6.01, 2.7, 0.76], [2.64, 2.41, 10.2], [9.31, 8.42, 4.88], [2.6, 7.99, 9.8], [0.47, 7.22, 7.7], [4.1, 4.85, 0.42], [2.93, 0.13, 8.59], [5.82, 2.33, 4.6], [4.84, 6.0, 8.51], [1.33, 0.84, 6.08], [6.29, 6.01, 0.8], [5.18, 0.81, 9.28], [3.21, 2.36, 4.72], [6.5, 4.56, 3.19], [4.18, 0.31, 6.2], [0.73, 6.39, 4.48], [7.93, 0.41, 4.31], [1.81, 10.26, 0.78], [5.7, 8.77, 8.46], [8.74, 2.41, 2.44], [8.5, 3.47, 4.6], [8.59, 8.89, 2.47], [2.02, 5.44, 6.75], [0.04, 3.21, 0.21], [10.17, 8.6, 10.13], [7.52, 7.04, 3.88], [1.91, 5.2, 1.92], [4.47, 10.01, 0.95], [0.6, 7.62, 2.28], [7.27, 0.29, 1.37], [0.19, 1.24, 8.75], [7.82, 7.78, 10.24], [9.32, 1.63, 6.48], [9.12, 9.63, 7.27], [6.77, 8.69, 5.69], [0.81, 3.35, 5.39], [7.85, 10.21, 9.29], [4.08, 3.24, 2.47], [4.82, 7.64, 10.32], [7.03, 5.03, 8.95], [9.76, 0.5, 0.96], [9.31, 5.33, 3.14], [2.5, 2.71, 7.47], [1.21, 8.93, 5.85], [4.54, 4.1, 6.01], [5.46, 10.14, 3.82], [7.76, 7.47, 7.76], [1.57, 2.31, 2.23]], "Ti": [[6.09, 6.37, 2.58], [5.76, 4.57, 7.37], [0.76, 1.52, 0.22], [2.71, 9.94, 6.82], [8.5, 9.32, 0.57], [1.52, 8.56, 0.78], [9.91, 4.68, 4.86], [5.86, 4.31, 10.34], [7.63, 6.88, 5.85], [2.28, 6.52, 3.23], [9.41, 7.54, 8.78], [4.22, 9.3, 2.54], [8.93, 0.75, 2.71], [3.68, 2.01, 8.78], [2.76, 3.77, 1.32], [1.77, 1.48, 3.78], [6.7, 1.27, 10.26], [7.06, 9.43, 7.38], [7.04, 9.11, 3.85], [10.07, 10.01, 5.64], [8.92, 3.98, 9.78], [4.24, 9.35, 9.6], [7.43, 2.21, 5.56], [9.61, 7.28, 3.43], [0.61, 2.3, 7.14], [6.3, 7.02, 9.34], [4.74, 4.07, 3.89], [0.85, 5.42, 8.28], [2.71, 3.92, 5.82], [2.05, 7.28, 6.1]]}}, "density": {"method": "The volume that VASP's r²SCAN+rVV10 gave after the learned potential's quench.", "known_error": "It was 4% from the measured density (root mean square) in 45 oxide glasses and dense films.", "g_per_cm3": 3.89}, "thermal_conductivity": {"method": "Calculated by the harmonic theory of Allen and Feldman, in r²SCAN+rVV10 without spin, by our plane-wave PAW DFT code. That relaxed the cell's atoms again at its volume, to 0.003 eV/Å, and found its force constants by perturbation theory, at 500 eV and Γ. They were interpolated to 4×4×4 wavevectors, with the long-ranged forces of the Born charges. A mode's diffusivity sums its couplings to the others by the heat flux, and we gave that sum's delta function a Gaussian's standard deviation of 1.3 meV, which is four spacings of the lower half of the modes. The modes have Bose–Einstein statistics, and the structure is frozen at every temperature. Anharmonicity, the long free paths of sound waves, any electrons' heat and a film's interfaces are left out.", "known_error": "It usually reads low, and it failed its check on films. For about 55 bulk oxide glasses at room temperature, it gave a median 0.8 of the measured value, and 0.65 to 1.1 for eight in ten. About a quarter of those were measured as diffusivities, which we multiplied by our own heat capacities. For 19 oxide and nitride films the median was 0.8 too, but that range was 0.5 to 1.6, and it predicted the changes between one laboratory's films no better than assuming none. In–Zn and In–Ga–Zn oxides read 0.45 to 0.75, and no oxide of Hf or Zr could be checked. Other temperatures are nearly unchecked, and the cold values can be much lower still, as Si₃N₄'s was at 100 K.", "at_300_k_w_per_m_k": 1.24, "along_x_y_and_z_at_300_k_w_per_m_k": [1.22, 1.36, 1.14], "by_temperature_w_per_m_k": {"100 K": 0.53, "150 K": 0.8, "200 K": 0.998, "250 K": 1.14, "300 K": 1.24, "400 K": 1.37, "500 K": 1.44, "600 K": 1.49}}, "dielectric_response": {"method": "Perturbation theory in r²SCAN+rVV10 by our DFT code, on a shifted 2×2×2 mesh, with the ions' part from the harmonic modes at Γ. One soft mode can dominate that part in a cell.", "known_error": "These weren't themselves checked against measurements. In 356 oxide cells both constants were a median 2% above those of a method in VASP, whose static constant erred by about 25% against measured oxides. That one was 1.6 to 1.8 times too high for five of nine films with much La or Zr, and only 0.4 to 0.6 of the four highest measured constants, those of Nb₂O₅, SrTa₂O₆, LaLuO₃ and a bismuth borate.", "electronic_dielectric_constant": 5.36, "static_dielectric_constant": 29.9, "mean_born_charges_e": {"Al": 3.32, "O": -2.57, "Ti": 5.2}}, "run_times": ["r²SCAN+rVV10 relaxation, perturbation theory with a field and Allen–Feldman sums in our DFT code (100 atoms): 515 s on 16 vCPUs (AMD EPYC)."]}